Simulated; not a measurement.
{"formula": "C10H18Cl4CoN2O2", "space_group": "P-1", "property": "electric field gradients and quadrupole couplings", "method": {"name": "r²SCAN+rVV10", "program": "dft", "known_error": "In our tests on 74 crystals, none a known magnet or with a U, 83 quadrupole couplings lay typically 10% from the measured ones, but small ones can be far off, and in four salts with nearly degenerate d orbitals Fe's Mössbauer splittings were mostly 1.6 to 3 times too large."}, "notes": ["The gradients are for atoms at rest. Vzz is the tensor's principal value of largest size. A coupling is the size of eQVzz/h, for the isotope's tabulated quadrupole moment Q (Stone, IAEA, INDC(NDS)-0833, 2021). A site's number counts its element's sites in the structure's order.", "The gradients are those of the magnetic state, whose order, uneven filling of the orbitals or slight distortion can give a site a gradient or an asymmetry that the structure's symmetry forbids. Where it makes a site's atoms differ, the largest is given. An NQR line leaves out the hyperfine field of that order, which would split it.", "Our tests had no ²H, and no ¹⁴N in a molecule. Where water or a CH₃, NH₃ or NH₄ group turns, a measured coupling is an average, and can be far smaller.", "The remaining notes are on the crystal's structure and ground state.", "Without a U, the gap in r²SCAN+rVV10 of a compound with moments on an open d shell can be several times too narrow.", "r²SCAN+rVV10 can choose the wrong magnetic order, or give one to a crystal that really has none."], "caution": "The crystal's structure or ground state is in some doubt; see the notes after the results.", "values": {"sites": {"N1": {"Vzz_1e21_V_per_m2": -2.21, "asymmetry": 0.2, "isotope": "14N", "quadrupole_coupling_size_MHz": 1.09, "highest_NQR_line_MHz": 0.875}, "N2": {"Vzz_1e21_V_per_m2": -2.22, "asymmetry": 0.79, "isotope": "14N", "quadrupole_coupling_size_MHz": 1.1, "highest_NQR_line_MHz": 1.04}, "H1": {"Vzz_1e21_V_per_m2": 2.59, "asymmetry": 0.06, "isotope": "2H", "quadrupole_coupling_size_MHz": 0.179, "highest_NQR_line_MHz": 0.137}, "H2": {"Vzz_1e21_V_per_m2": 2.61, "asymmetry": 0.06, "isotope": "2H", "quadrupole_coupling_size_MHz": 0.18, "highest_NQR_line_MHz": 0.138}, "H3": {"Vzz_1e21_V_per_m2": 2.57, "asymmetry": 0.03, "isotope": "2H", "quadrupole_coupling_size_MHz": 0.177, "highest_NQR_line_MHz": 0.135}, "H4": {"Vzz_1e21_V_per_m2": 2.69, "asymmetry": 0.05, "isotope": "2H", "quadrupole_coupling_size_MHz": 0.186, "highest_NQR_line_MHz": 0.142}, "H5": {"Vzz_1e21_V_per_m2": 2.66, "asymmetry": 0.08, "isotope": "2H", "quadrupole_coupling_size_MHz": 0.184, "highest_NQR_line_MHz": 0.142}, "H6": {"Vzz_1e21_V_per_m2": 2.84, "asymmetry": 0.08, "isotope": "2H", "quadrupole_coupling_size_MHz": 0.197, "highest_NQR_line_MHz": 0.151}, "H7": {"Vzz_1e21_V_per_m2": 2.82, "asymmetry": 0.09, "isotope": "2H", "quadrupole_coupling_size_MHz": 0.195, "highest_NQR_line_MHz": 0.151}, "H8": {"Vzz_1e21_V_per_m2": 2.71, "asymmetry": 0.08, "isotope": "2H", "quadrupole_coupling_size_MHz": 0.187, "highest_NQR_line_MHz": 0.144}, "H9": {"Vzz_1e21_V_per_m2": 2.9, "asymmetry": 0.04, "isotope": "2H", "quadrupole_coupling_size_MHz": 0.201, "highest_NQR_line_MHz": 0.152}, "H10": {"Vzz_1e21_V_per_m2": 2.62, "asymmetry": 0.08, "isotope": "2H", "quadrupole_coupling_size_MHz": 0.181, "highest_NQR_line_MHz": 0.139}, "H11": {"Vzz_1e21_V_per_m2": 2.38, "asymmetry": 0.03, "isotope": "2H", "quadrupole_coupling_size_MHz": 0.165, "highest_NQR_line_MHz": 0.125}, "H12": {"Vzz_1e21_V_per_m2": 2.59, "asymmetry": 0.07, "isotope": "2H", "quadrupole_coupling_size_MHz": 0.179, "highest_NQR_line_MHz": 0.137}, "H13": {"Vzz_1e21_V_per_m2": 3.91, "asymmetry": 0.12, "isotope": "2H", "quadrupole_coupling_size_MHz": 0.27, "highest_NQR_line_MHz": 0.211}, "H14": {"Vzz_1e21_V_per_m2": 2.81, "asymmetry": 0.08, "isotope": "2H", "quadrupole_coupling_size_MHz": 0.194, "highest_NQR_line_MHz": 0.149}, "H15": {"Vzz_1e21_V_per_m2": 3.53, "asymmetry": 0.14, "isotope": "2H", "quadrupole_coupling_size_MHz": 0.244, "highest_NQR_line_MHz": 0.192}, "H16": {"Vzz_1e21_V_per_m2": 3.98, "asymmetry": 0.12, "isotope": "2H", "quadrupole_coupling_size_MHz": 0.275, "highest_NQR_line_MHz": 0.215}, "H17": {"Vzz_1e21_V_per_m2": 2.84, "asymmetry": 0.09, "isotope": "2H", "quadrupole_coupling_size_MHz": 0.197, "highest_NQR_line_MHz": 0.152}, "H18": {"Vzz_1e21_V_per_m2": 2.64, "asymmetry": 0.06, "isotope": "2H", "quadrupole_coupling_size_MHz": 0.182, "highest_NQR_line_MHz": 0.139}, "Co": {"Vzz_1e21_V_per_m2": -0.82, "asymmetry": 0.08, "isotope": "59Co", "quadrupole_coupling_size_MHz": 8.32, "highest_NQR_line_MHz": 1.78}, "C1": {"Vzz_1e21_V_per_m2": 4.22, "asymmetry": 0.34}, "C2": {"Vzz_1e21_V_per_m2": 3.16, "asymmetry": 0.73}, "C3": {"Vzz_1e21_V_per_m2": 2.17, "asymmetry": 0.14}, "C4": {"Vzz_1e21_V_per_m2": -3.6, "asymmetry": 0.08}, "C5": {"Vzz_1e21_V_per_m2": 3.89, "asymmetry": 0.41}, "C6": {"Vzz_1e21_V_per_m2": 2.93, "asymmetry": 0.17}, "C7": {"Vzz_1e21_V_per_m2": 3.92, "asymmetry": 0.26}, "C8": {"Vzz_1e21_V_per_m2": 2.75, "asymmetry": 0.21}, "C9": {"Vzz_1e21_V_per_m2": 1.92, "asymmetry": 0.17}, "C10": {"Vzz_1e21_V_per_m2": 3.68, "asymmetry": 0.45}, "O1": {"Vzz_1e21_V_per_m2": 15.0, "asymmetry": 0.72, "isotope": "17O", "quadrupole_coupling_size_MHz": 9.29, "highest_NQR_line_MHz": 2.58}, "O2": {"Vzz_1e21_V_per_m2": -14.8, "asymmetry": 0.77, "isotope": "17O", "quadrupole_coupling_size_MHz": 9.19, "highest_NQR_line_MHz": 2.52}, "Cl1": {"Vzz_1e21_V_per_m2": 9.38, "asymmetry": 0.06, "Vzz_axis": "towards a neighbouring Co", "isotope": "35Cl", "quadrupole_coupling_size_MHz": 18.5, "highest_NQR_line_MHz": 9.27}, "Cl2": {"Vzz_1e21_V_per_m2": 7.11, "asymmetry": 0.55, "Vzz_axis": "towards a neighbouring Co", "isotope": "35Cl", "quadrupole_coupling_size_MHz": 14.0, "highest_NQR_line_MHz": 7.37}, "Cl3": {"Vzz_1e21_V_per_m2": 8.59, "asymmetry": 0.36, "Vzz_axis": "towards a neighbouring Co", "isotope": "35Cl", "quadrupole_coupling_size_MHz": 17.0, "highest_NQR_line_MHz": 8.66}, "Cl4": {"Vzz_1e21_V_per_m2": 10.3, "asymmetry": 0.27, "Vzz_axis": "towards a neighbouring Co", "isotope": "35Cl", "quadrupole_coupling_size_MHz": 20.3, "highest_NQR_line_MHz": 10.3}}}, "structure": {"cell": {"a": 7.318, "b": 7.877, "c": 13.708, "alpha": 91.84, "beta": 96.13, "gamma": 98.69}, "sites": [["N", "2i", 0.1335, 0.2533, 0.2058], ["N", "2i", 0.1522, 0.1526, 0.407], ["H", "2i", 0.0157, -0.0034, 0.2242], ["H", "2i", 0.0285, 0.4673, 0.2612], ["H", "2i", 0.0194, 0.0871, 0.4112], ["H", "2i", 0.0587, 0.3865, 0.4358], ["H", "2i", 0.107, 0.7352, 0.7233], ["H", "2i", 0.1628, 0.3763, 0.8809], ["H", "2i", 0.2308, 0.8381, 0.8626], ["H", "2i", 0.2367, 0.0238, 0.179], ["H", "2i", 0.2237, 0.1519, 0.4759], ["H", "2i", 0.2596, 0.9381, 0.3536], ["H", "2i", 0.2674, 0.3233, 0.2103], ["H", "2i", 0.2761, 0.4058, 0.3887], ["H", "2i", 0.2857, 0.8413, 0.5338], ["H", "2i", 0.3072, 0.3557, 0.0517], ["H", "2i", 0.3208, 0.7371, 0.1857], ["H", "2i", 0.3129, 0.9657, 0.6266], ["H", "2i", 0.3734, 0.8122, 0.0311], ["H", "2i", 0.3932, 0.143, 0.3402], ["Co", "2i", 0.3612, 0.3239, 0.678], ["C", "2i", 0.0339, 0.3353, 0.2808], ["C", "2i", 0.0464, 0.2602, 0.1045], ["C", "2i", 0.0783, 0.3295, 0.9376], ["C", "2i", 0.1141, 0.7136, 0.0847], ["C", "2i", 0.136, 0.3328, 0.3821], ["C", "2i", 0.1435, 0.7904, 0.9178], ["C", "2i", 0.1547, 0.0726, 0.2321], ["C", "2i", 0.1585, 0.3173, 0.0328], ["C", "2i", 0.2243, 0.7771, 0.0128], ["C", "2i", 0.2529, 0.0703, 0.3346], ["O", "2i", 0.188, 0.69, 0.177], ["O", "2i", 0.225, 0.9202, 0.5704], ["Cl", "2i", 0.0593, 0.2818, 0.6225], ["Cl", "2i", 0.4085, 0.1062, 0.7798], ["Cl", "2i", 0.4439, 0.5775, 0.7657], ["Cl", "2i", 0.4697, 0.708, 0.448]], "relaxed_in": "r²SCAN+rVV10", "starting_structure": "a measured one from the Crystallography Open Database"}, "ground_state": {"method": "r²SCAN+rVV10", "program": "dft", "energy_above_hull_meV_per_atom": 138, "magnetic_order": "ferromagnetic", "kind_of_order_is_decided_in_this_method": false}, "notes_on_the_results": {"notes": ["By Löwdin's projections, Cl1's p orbital along the axis of Vzz holds 1.78 electrons, and the two across it 1.94 each on average; Cl3's p orbital along the axis of Vzz holds 1.79 electrons, and the two across it 1.93 each on average; Cl4's p orbital along the axis of Vzz holds 1.77 electrons, and the two across it 1.94 each on average. These counts move charge from anions to cations, so they compare only between sites with like neighbours, and to about 0.03 electron. In our tests an imbalance of under 0.2 electron followed the gradient poorly.", "The remaining notes are on the crystal's structure and ground state.", "Its volume ends 6% smaller than in the measured structure from which it began. The calculation leaves out thermal and zero-point expansion.", "The magnetic order is undecided, since the lowest states are too close to rank with confidence.", "The gap depends on the order: in r²SCAN+rVV10 and on the same k-points, another state, with opposed spins and no net moment, has a gap that is 0.06 eV wider."]}, "run_times": {"this_property": ["r²SCAN+rVV10 single point with electric field gradients (74 atoms, 64 k-points, spin-polarised): 3.8 min on 16 vCPUs (Intel Xeon).", "r²SCAN+rVV10 single point (74 atoms, 64 k-points, spin-polarised): 3.7 min on 16 vCPUs (Intel Xeon).", "Together these used 2.0 vCPU-hours."]}}